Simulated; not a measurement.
{"material": "amorphous Ta₀.₉Hf₀.₁O₂.₄₅ on monolayer MoS₂", "family": "amorphous insulators on monolayer channels", "design": {"channel": "MoS2", "host": "Ta", "guest": "Hf", "share": 0.1, "nitrogen": 0}, "what": "one cell of amorphous Ta₀.₉Hf₀.₁O₂.₄₅", "formula": "Hf3Ta26O71", "method": "Quenched from the melt with the learned potential PET-MAD, which also gave the vibrations, and relaxed with its cell in r²SCAN (our DFT code). The gap with vibrations is from one snapshot, so its difference from the gap at rest is noisy. A gap is at Γ. It passes over one filled level for every 20 anions, and up to as many empty ones that are spread over fewer than ten atoms. The optical permittivity is from r²SCAN in VASP.", "check_against_measurements": {"summary": "This method failed its check, against 20 barriers for holes by photoemission on MoS₂ and WS₂ of one or more layers. A change of insulator was 1.31 eV off (root mean square), where 0.5 was allowed and predicting no change gives 1.28. The values were 1.0 eV off, and the worst, one each of TiO₂ and ZnO, 2.5 eV. Three changes of channel on silica were 0.95 eV off, against 0.57. Six conduction edges by internal photoemission were from 0.4 eV too low to 1.4 eV too high. These figures are from before hydrogen was tethered to the anions in the melt. The channel's gap, which the barrier for electrons subtracts, is unchecked, as are the density, the permittivity and the bonds.", "properties": {}}, "caveats": ["By our own rule, a cell is partly crystallised if its cations' strongest Bragg peak is over half a perfect crystal's. Glassy ones have 0.15 to 0.4 of it, and some lie between.", "The hybrid's gaps of these glasses can miss those of real films by about 2 eV either way. Silica's is 9.9 eV against a measured 8.9 (Afanas'ev and Stesmans, 2000)."], "quench_ps": 14.4, "partly_crystallised": false, "density_g_cm3": 6.949, "optical_permittivity_zz": 3.929, "gap_ev": {"r2scan": 4.082, "hse06": 5.141, "dielectric_dependent_pbe0": 5.948, "dielectric_dependent_pbe0_with_vibrations": 5.707}, "cations": {"Hf": {"anions_around": 6.333, "median_bond_angstrom": 2.099}, "Ta": {"anions_around": 5.5, "median_bond_angstrom": 1.957}}, "largest_force_left_ev_angstrom": 0.039, "structure_from_learned_potential": {"lattice_angstrom": [[11.492, 0.0, 0.0], [0.0, 11.492, 0.0], [0.0, 0.0, 11.492]], "sites_fractional": [["Hf", 0.8276, 0.1815, 0.0626], ["O", 0.3026, 0.516, 0.1871], ["O", 0.8853, 0.7369, 0.0695], ["O", 0.0503, 0.8848, 0.1122], ["Ta", 0.5977, 0.0394, 0.1055], ["Ta", 0.6642, 0.5811, 0.5123], ["Ta", 0.2456, 0.1481, 0.2563], ["Ta", 0.0436, 0.7732, 0.4072], ["O", 0.9305, 0.783, 0.5341], ["O", 0.7346, 0.6283, 0.3592], ["O", 0.0436, 0.2924, 0.5281], ["Ta", 0.4855, 0.8809, 0.6907], ["O", 0.96, 0.0697, 0.9926], ["O", 0.0005, 0.7072, 0.2602], ["O", 0.1998, 0.7839, 0.4349], ["Ta", 0.2091, 0.2927, 0.9488], ["Ta", 0.8378, 0.9999, 0.3415], ["O", 0.9828, 0.9301, 0.3763], ["Ta", 0.0685, 0.7135, 0.1014], ["O", 0.8454, 0.1551, 0.4028], ["O", 0.6891, 0.7341, 0.5628], ["O", 0.8276, 0.5503, 0.5726], ["O", 0.6293, 0.4103, 0.4951], ["O", 0.4701, 0.0297, 0.7623], ["O", 0.1138, 0.7213, 0.685], ["Ta", 0.2411, 0.4506, 0.3174], ["O", 0.1765, 0.3223, 0.786], ["O", 0.5994, 0.1725, 0.4356], ["Ta", 0.5234, 0.0366, 0.3853], ["Ta", 0.8955, 0.9211, 0.0804], ["Hf", 0.9755, 0.2893, 0.3539], ["O", 0.0612, 0.3371, 0.9935], ["O", 0.0104, 0.166, 0.7513], ["O", 0.3197, 0.919, 0.0146], ["Ta", 0.5243, 0.4846, 0.7918], ["Ta", 0.7835, 0.678, 0.213], ["O", 0.8422, 0.5305, 0.1612], ["Ta", 0.1779, 0.787, 0.8122], ["O", 0.6498, 0.901, 0.6985], ["O", 0.4329, 0.7256, 0.0807], ["Ta", 0.9609, 0.0295, 0.8254], ["O", 0.2635, 0.6694, 0.8925], ["O", 0.242, 0.9777, 0.2296], ["O", 0.8797, 0.8815, 0.913], ["O", 0.5093, 0.6223, 0.4525], ["O", 0.2999, 0.3023, 0.3223], ["Ta", 0.8722, 0.703, 0.8924], ["O", 0.3956, 0.4391, 0.7293], ["O", 0.3064, 0.4154, 0.975], ["O", 0.7481, 0.0085, 0.0464], ["O", 0.66, 0.1917, 0.1159], ["O", 0.9133, 0.3021, 0.1717], ["Ta", 0.9342, 0.4389, 0.0572], ["O", 0.8962, 0.3657, 0.7507], ["O", 0.7589, 0.9446, 0.4794], ["Ta", 0.9703, 0.6173, 0.6114], ["Ta", 0.3417, 0.8628, 0.1716], ["O", 0.054, 0.7311, 0.928], ["O", 0.7115, 0.69, 0.9058], ["O", 0.8904, 0.0631, 0.194], ["O", 0.5036, 0.9502, 0.5182], ["O", 0.0929, 0.9362, 0.8242], ["O", 0.2829, 0.554, 0.4388], ["O", 0.3128, 0.8891, 0.7832], ["O", 0.0839, 0.4211, 0.3066], ["O", 0.101, 0.1649, 0.3171], ["Ta", 0.3689, 0.0239, 0.8962], ["O", 0.6536, 0.6894, 0.1255], ["Ta", 0.72, 0.2779, 0.4839], ["Hf", 0.3326, 0.5869, 0.025], ["O", 0.7948, 0.1405, 0.8672], ["Ta", 0.3641, 0.7, 0.4533], ["O", 0.3799, 0.103, 0.358], ["Ta", 0.0453, 0.3242, 0.6865], ["O", 0.4778, 0.0944, 0.9997], ["O", 0.5779, 0.893, 0.0091], ["O", 0.2615, 0.14, 0.8856], ["Ta", 0.5652, 0.7391, 0.9727], ["O", 0.9021, 0.5448, 0.925], ["O", 0.0641, 0.5487, 0.0867], ["O", 0.8201, 0.3377, 0.9691], ["O", 0.0406, 0.6134, 0.4654], ["O", 0.6181, 0.3504, 0.8263], ["O", 0.8153, 0.854, 0.2293], ["O", 0.2269, 0.7286, 0.1347], ["O", 0.8769, 0.9699, 0.6979], ["O", 0.3905, 0.7826, 0.3152], ["O", 0.8759, 0.7208, 0.7291], ["Ta", 0.767, 0.2845, 0.8036], ["O", 0.6051, 0.5595, 0.6753], ["O", 0.0538, 0.4927, 0.6741], ["Ta", 0.7865, 0.8579, 0.6143], ["O", 0.6617, 0.018, 0.2787], ["O", 0.4921, 0.5692, 0.9381], ["O", 0.5058, 0.7752, 0.8194], ["O", 0.3918, 0.7697, 0.5975], ["O", 0.2402, 0.2073, 0.1053], ["O", 0.8346, 0.3697, 0.4126], ["O", 0.7427, 0.24, 0.6403], ["O", 0.4738, 0.9661, 0.208]]}, "structure_after_r2scan": {"lattice_angstrom": [[11.775, -0.023, -0.321], [-0.023, 11.428, -0.05], [-0.321, -0.05, 11.331]], "sites_fractional": [["Hf", 0.8258, 0.1811, 0.064], ["O", 0.2921, 0.5236, 0.1884], ["O", 0.8812, 0.7343, 0.072], ["O", 0.0399, 0.8885, 0.1178], ["Ta", 0.6007, 0.041, 0.0987], ["Ta", 0.6529, 0.5884, 0.5103], ["Ta", 0.2472, 0.1479, 0.2635], ["Ta", 0.0447, 0.7735, 0.4157], ["O", 0.9213, 0.7772, 0.5309], ["O", 0.7324, 0.6429, 0.3655], ["O", 0.0467, 0.2839, 0.5346], ["Ta", 0.5267, 0.8786, 0.6764], ["O", 0.9524, 0.0705, 0.9991], ["O", 0.0038, 0.7123, 0.2649], ["O", 0.201, 0.7823, 0.4377], ["Ta", 0.213, 0.2896, 0.955], ["Ta", 0.8356, 0.9975, 0.3456], ["O", 0.9797, 0.9294, 0.3866], ["Ta", 0.0679, 0.7197, 0.1047], ["O", 0.8435, 0.1542, 0.4063], ["O", 0.6606, 0.7458, 0.5863], ["O", 0.8142, 0.5581, 0.5744], ["O", 0.637, 0.4224, 0.4653], ["O", 0.4551, 0.0125, 0.7313], ["O", 0.0964, 0.7252, 0.683], ["Ta", 0.2409, 0.4531, 0.3197], ["O", 0.1778, 0.3252, 0.7899], ["O", 0.6032, 0.1829, 0.4151], ["Ta", 0.5279, 0.0414, 0.3749], ["Ta", 0.8863, 0.9194, 0.082], ["Hf", 0.9821, 0.2854, 0.3593], ["O", 0.0704, 0.3432, 0.9997], ["O", 0.0131, 0.1661, 0.7642], ["O", 0.3308, 0.9226, 0.0064], ["Ta", 0.5226, 0.4762, 0.7893], ["Ta", 0.7864, 0.6715, 0.217], ["O", 0.8532, 0.5271, 0.1716], ["Ta", 0.1613, 0.7865, 0.8183], ["O", 0.6775, 0.9242, 0.7111], ["O", 0.4328, 0.7234, 0.0809], ["Ta", 0.955, 0.0308, 0.8307], ["O", 0.2484, 0.6646, 0.8955], ["O", 0.2429, 0.9793, 0.2218], ["O", 0.8692, 0.879, 0.9121], ["O", 0.5066, 0.6286, 0.4368], ["O", 0.3027, 0.3062, 0.3261], ["Ta", 0.8604, 0.6984, 0.896], ["O", 0.4011, 0.4086, 0.7312], ["O", 0.3123, 0.4099, 0.9821], ["O", 0.7458, 0.0132, 0.0366], ["O", 0.6635, 0.1946, 0.1133], ["O", 0.9201, 0.2995, 0.1747], ["Ta", 0.9426, 0.4369, 0.0643], ["O", 0.8983, 0.3624, 0.7518], ["O", 0.7601, 0.9324, 0.476], ["Ta", 0.9615, 0.6151, 0.6122], ["Ta", 0.3433, 0.8705, 0.1645], ["O", 0.0427, 0.7282, 0.9328], ["O", 0.7031, 0.683, 0.8989], ["O", 0.8851, 0.0609, 0.1987], ["O", 0.5288, 0.9522, 0.5081], ["O", 0.081, 0.935, 0.8439], ["O", 0.287, 0.5584, 0.4426], ["O", 0.2822, 0.8867, 0.7847], ["O", 0.0872, 0.4176, 0.3147], ["O", 0.1068, 0.1621, 0.3211], ["Ta", 0.3657, 0.0146, 0.8716], ["O", 0.6581, 0.6625, 0.1218], ["Ta", 0.7246, 0.2865, 0.4703], ["Hf", 0.3314, 0.5863, 0.0244], ["O", 0.7952, 0.1388, 0.8546], ["Ta", 0.365, 0.7084, 0.4488], ["O", 0.38, 0.1009, 0.3665], ["Ta", 0.0444, 0.3222, 0.6933], ["O", 0.4947, 0.0723, 0.9693], ["O", 0.5962, 0.8734, 0.0446], ["O", 0.2726, 0.1414, 0.8817], ["Ta", 0.5654, 0.7314, 0.9782], ["O", 0.8974, 0.5422, 0.9306], ["O", 0.0631, 0.553, 0.097], ["O", 0.8286, 0.335, 0.9692], ["O", 0.0331, 0.6117, 0.4691], ["O", 0.6277, 0.3552, 0.8319], ["O", 0.8124, 0.8503, 0.2284], ["O", 0.2251, 0.7412, 0.1303], ["O", 0.8883, 0.9686, 0.6881], ["O", 0.392, 0.801, 0.3172], ["O", 0.8724, 0.7197, 0.7304], ["Ta", 0.7698, 0.2872, 0.8001], ["O", 0.5886, 0.5471, 0.6626], ["O", 0.0458, 0.4913, 0.6775], ["Ta", 0.7929, 0.8514, 0.616], ["O", 0.6638, 0.0141, 0.2753], ["O", 0.4822, 0.5708, 0.9284], ["O", 0.5132, 0.7972, 0.8258], ["O", 0.4101, 0.7735, 0.5935], ["O", 0.242, 0.2036, 0.1083], ["O", 0.8471, 0.371, 0.413], ["O", 0.7351, 0.2552, 0.6306], ["O", 0.4705, 0.9871, 0.2001]]}, "run_times": ["r²SCAN and HSE06 on the channel in our DFT code, 2 runs (3 to 12 atoms): 8 to 30 s each on 16 vCPUs (AMD EPYC, Intel Xeon).", "melt, quench and vibrations of the glass with PET-MAD, 6 runs (100 atoms): 1,590 to 1,985 s each on 4 vCPUs (AMD EPYC).", "r²SCAN relaxation of the glass in our DFT code, 6 runs (100 atoms): 165 to 435 s each on 16 vCPUs (AMD EPYC, Intel Xeon).", "levels of the glass in our DFT code, once with HSE06 and twice with dielectric-dependent PBE0, 6 runs (100 atoms): 236 to 501 s each on 16 vCPUs (AMD EPYC).", "melt and quench of the film with PET-MAD, 16 runs (119 atoms): 1,357 to 2,271 s each on 4 vCPUs (AMD EPYC, Intel Xeon).", "relaxation of the sheet on the film with PET-MAD and D3, 16 runs (155 atoms): 177 to 1,495 s each on 4 vCPUs (AMD EPYC, Intel Xeon).", "r²SCAN+rVV10 relaxation of the stack in our DFT code, 16 runs (155 atoms): 76 to 214 s each on 16 vCPUs (AMD EPYC, Intel Xeon)."]}